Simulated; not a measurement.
{"formula": "Y3C2Bi", "space_group": "P6_3/mmc", "property": "optical response and colour of a metal", "method": {"name": "r²SCAN", "program": "dft", "known_error": "In our tests on 21 metals, its reflectance near 633 nm missed the measured one by 4 percentage points in the median, but by 19 to 28 in copper, TiN and AuAl₂, and in an earlier test by 38 in VN."}, "notes": ["The spectrum is that of independent particles, without local fields or spin–orbit coupling. The free electrons' damping isn't calculated, but taken as 0.1 eV. The transitions between bands are smeared by 0.1 eV, and their lifetimes, which would smooth peaks and dips, are left out.", "A reflectance is a flat surface's at normal incidence, and the colour is that of its mirror reflection in daylight. They and ε are means over polarisations. The film is free-standing and has that mean ε, and the sunlight is AM1.5G. The sphere is far smaller than the wavelength, and a value for a range is a mean over photon energy. The dip is the lowest clear local minimum from 390 to 750 nm, and its place is only rough.", "The lowest plasmon is taken as the first energy at which ε₁ rises through zero with an ε₂ under 2, or under 5 if that zero is sharp. The strongest peak of energy loss can lie far higher. Over 8 eV ε₁ often grazes zero, so the plasmon can be many eV wide, and another zero could have counted. Its energy hasn't been tested against measurement."], "structure": {"cell": {"a": 3.632, "c": 22.126}, "sites": [["Y", "2a", 0, 0, 0], ["Y", "4f", "1/3", "2/3", 0.1245], ["C", "4f", "1/3", "2/3", 0.5715], ["Bi", "2b", 0, 0, 0.25]], "relaxed_in": "r²SCAN", "starting_structure": "a calculated one from the Open Quantum Materials Database"}, "values": {"unscreened_plasma_energy_of_free_electrons_eV": 4.05, "least_unscreened_plasma_energy_over_polarisations_eV": 0.72, "polarisation_of_plasmon_and_onset": "across c", "lowest_plasmon_eV": 13.7, "interband_onset_eV": null, "reflectance_percent": {"450 nm": 38, "550 nm": 41, "633 nm": 36, "650 nm": 36}, "permittivity_at_633_nm": {"ε1": 8.2, "ε2": 8.7}, "dip_in_reflectance": {"wavelength_nm": 400, "reflectance_percent": 37}, "interband_ε2": {"0.5 eV": 10, "0.75 eV": 15, "1 eV": 8.3, "1.25 eV": 5.8, "1.5 eV": 5.8, "2 eV": 9.1, "3 eV": 9.3, "5 eV": 5.4}, "colour_CIELAB": {"L*": 70, "a*": -5, "b*": 1, "C*": 5}, "sunlight_absorbed_by_an_opaque_piece_percent": 54, "daylight_through_a_10_nm_film_percent": 36, "width_of_hyperbolic_range_eV": 0.37, "absorption_of_a_small_sphere_in_water_um2_per_um3": {"400 to 700 nm": 16, "700 to 1350 nm": 9.2}, "mean_interband_ε2_from_800_to_2500_nm": 9.3}, "ground_state": {"method": "r²SCAN", "program": "dft", "energy_above_hull_meV_per_atom": 100, "magnetic_order": "none"}, "notes_on_the_results": {"notes": ["The free electrons' plasma energy is 4.05 eV (4.9 across c and 0.7 along c). The plasmon is given for light polarised across c, where the crystal conducts best. That polarisation's ε₁ first rises through zero at 1.51 eV, but with an ε₂ of 7.2 that is too damped to count as a plasmon. The lowest zero that is sharp, or has little loss, is the plasmon at 13.70 eV.", "Up to 8 eV, the mean ε₂ of the transitions between bands has local peaks of 15 at 0.7 eV, 13 at 2.4 eV, 11 at 3.6 eV and 6.1 at 6.9 eV. For light polarised across c, the ε₂ of the transitions between bands is already over 1 at 0.3 eV, the lowest energy that is looked at, so no onset is given. A clear window, in which it stays under 1 just above the plasmon, is looked for only where the plasmon lies under 5 eV.", "Between 0.5 and 5 eV, a small sphere of it in water absorbs with its most prominent peak at 1.42 eV, where its cross-section for each volume is 14 μm² per μm³ and ε is −2.3 + 7.3i for the polarisation that absorbs most. By 5 eV that cross-section has risen further, to 78. The sphere's plasmon needs ε₁ near −3.5 and a small ε₂.", "From 0.83 eV to 1.20 eV the crystal is hyperbolic: ε₁ is negative for one polarisation and positive for another, and in both larger in size than ε₂. The loss matters least at 1.00 eV, where ε is −18 + 13i across c and 9.9 + 4.0i along c. Its lower end is set by the positive ε₁, and just beyond it ε is 7.6 + 7.6i along c. Its upper end is set by the negative ε₁, and just beyond it ε is −8.5 + 8.6i across c. The next widest such range is from 0.30 to 0.64 eV."]}, "run_times": {"this_property": ["r²SCAN single point with independent-particle optics (12 atoms, 288 k-points, 160 bands, k·p interpolation between the k-points): 4.8 min on 4 vCPUs (Intel Xeon)."]}}